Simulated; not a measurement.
{"formula": "MgSnF4", "space_group": "C2", "property": "Mössbauer parameters", "of": {"nucleus": "119Sn"}, "method": {"name": "r²SCAN+rVV10", "program": "dft", "known_error": "In our tests its isomer shifts missed 27 measured ones by 0.12 mm/s on average, and its splittings were typically a quarter off, and too large for tin(II)."}, "notes": ["The parameters are for atoms at rest. Velocities are for the γ ray of 23.87 keV. The splitting has the sign of eQVzz, for the excited level's tabulated quadrupole moment Q of −132 mb (Stone, IAEA, INDC(NDS)-0833, 2021).", "The isomer shift is against CaSnO₃ or SnO₂, from the density at the nucleus by a straight line that is fitted to the measured shifts of 27 sites. How well it ranks similar crystals hasn't been tested.", "Spin–orbit coupling is left out, which can move the gradients at and beside Sn. In our tests it moved some heavy elements' by next to nothing, and Bi's in Bi₂Se₃ by over half.", "The remaining notes are on the crystal's structure and ground state.", "The gap of a halide in r²SCAN+rVV10 is typically 25 to 35% too narrow, by our tests."], "caution": "The crystal's structure or ground state is in some doubt; see the notes after the results.", "structure": {"cell": {"a": 13.095, "b": 5.43, "c": 4.891, "beta": 108.88}, "sites": [["Mg", "2a", 0, 0, 0], ["Mg", "2b", 0, 0.4643, 0.5], ["Sn", "4c", 0.2081, 0.8578, 0.7336], ["F", "4c", 0.0532, 0.7401, 0.7919], ["F", "4c", 0.0644, 0.2241, 0.795], ["F", "4c", 0.1385, 0.0166, 0.327], ["F", "4c", 0.1497, 0.538, 0.476]], "relaxed_in": "r²SCAN+rVV10", "starting_structure": "a calculated one from the Materials Project"}, "values": {"sites": {"Sn": {"isomer_shift_mm_per_s": 3.59, "quadrupole_splitting_mm_per_s": 1.87, "Vzz_1e21_V_per_m2": -21.8, "asymmetry": 0.47, "Vzz_axis": "at 43° to its shortest bond (to F)"}}}, "ground_state": {"method": "r²SCAN+rVV10", "program": "dft", "energy_above_hull_meV_per_atom": 45, "magnetic_order": "none"}, "notes_on_the_results": {"notes": ["By Löwdin's projections, Sn's valence shell holds 1.76 s and 1.13 p electrons, of which the p orbital along the axis of Vzz holds 0.50 electrons, and the two across it 0.32 each on average. These counts move charge from anions to cations, so they compare only between sites with like neighbours, and to about 0.03 electron. In our tests an imbalance of under 0.2 electron followed the gradient poorly. In a few test crystals an s electron was worth about +3.6 mm/s of shift, and a p electron −0.4.", "The remaining notes are on the crystal's structure and ground state.", "Another structure of this formula, one from Alexandria in space group P-1, lies 23 meV per atom below the crystal."]}, "run_times": {"this_property": ["r²SCAN+rVV10 single point with electric field gradients (12 atoms, 243 k-points): 10 s on 16 vCPUs (AMD EPYC).", "r²SCAN+rVV10 single point (12 atoms, 243 k-points): 12 s on 16 vCPUs (AMD EPYC).", "Together these used 5.9 vCPU-minutes."]}}